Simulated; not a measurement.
{"formula": "CrMnFe2", "space_group": "F-43m", "property": "magnetocrystalline anisotropy and orbital moments", "method": {"name": "r²SCAN with spin–orbit coupling, by second variation with a local stand-in for r²SCAN's exchange–correlation kernel in the spins' response", "program": "dft", "known_error": "We haven't tested its orbital moments against measurements."}, "notes": ["Orbital moments are means over a site's atoms, within atomic spheres, in second variation, and positive where parallel to the atom's spin.", "The finest k-mesh has 729 points, with 41 empty bands and a smearing of 0.1 eV.", "The remaining notes are on the crystal's structure and ground state.", "r²SCAN puts the magnetic metals Cr, Fe and Co too low in energy beside many of their compounds, so one that has been made can seem unstable, most of all where that element is among its competing phases.", "r²SCAN can give a metal moments that are too large, or that the real one lacks, and can choose the wrong order."], "structure": {"cell": {"a": 5.83}, "sites": [["Cr", "4a", 0, 0, 0], ["Mn", "4c", 0.25, 0.25, 0.25], ["Fe", "4b", 0.5, 0.5, 0.5], ["Fe", "4d", 0.75, 0.75, 0.75]], "relaxed_in": "r²SCAN", "starting_structure": "a calculated one from the Open Quantum Materials Database"}, "values": {"anisotropy_constant_MJ_per_m3": null, "spin_magnetisation_T": 1.17, "orbital_moments_μB": {"spins along a": {"Cr": -0.017, "Mn": 0.006, "Fe1": 0.032, "Fe2": 0.041}}}, "ground_state": {"method": "r²SCAN", "program": "dft", "energy_above_hull_meV_per_atom": 77, "magnetic_order": "ferrimagnetic"}, "notes_on_the_results": {"notes": ["In the calculated order, spins are opposed in all of the Cr–Fe2 pairs at 2.52 Å and in all of the Cr–Mn pairs at 2.52 Å. An element's sites are numbered as they come in the structure. The real crystal's pattern can be another.", "Spin–orbit coupling is added to the collinear state by second variation. In r²SCAN the spin moments within atomic spheres are Cr −2.79, Mn 3.18, Fe1 2.29, Fe2 2.79 μB.", "The crystal and its order are cubic, so to second order in the coupling no direction is favoured. The fourth-order constant that is left isn't calculated. In a metal it is usually some hundredths of a MJ/m³, but can be much more where an atom has a large orbital moment."]}, "run_times": {"this_property": ["r²SCAN single point with force-theorem magnetic anisotropy (4 atoms, 9×9×9 k-mesh, spin-polarised): 24 s on 4 vCPUs (AMD EPYC)."]}}